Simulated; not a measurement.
{"formula": "Ca2NbO3N", "space_group": "Cmc2_1", "property": "relaxed structure and formation energy", "method": {"name": "r²SCAN", "program": "dft", "known_error": "On oxides and halides in our tests, it missed measured formation enthalpies by 0.07 eV per atom and volumes by 1% on average. Its competing phases and elements may have used any of our builds. Put on one zero, their energies agreed within 0.13 meV per atom in nine of ten, but about one magnetic run in fifty ended in another state."}, "notes": ["A learned potential took the relaxation's first steps, and DFT finished it. No distortion of lower symmetry was looked for, except any that an order of spins or orbitals brings, so the crystal may be unstable against one.", "The hull is built from a list of measured and predicted phases of these elements, in the same method. Most of those were relaxed by a learned potential and then loosely by DFT, which in a few left the potential's cell as it was.", "In our tests the cohesive energies of 22 transition metals missed by 0.4 eV per atom on average, and a compound carries its elements' errors in proportion.", "A label such as O1 counts that element's sites, in the structure's order.", "The formation energy is relative to fcc Ca, bcc Nb, O₂ molecules and N₂ molecules.", "Our list of phases has no other structure of this formula, so none was compared.", "In a wide-gap oxide of Ti, V, Nb, Ta, Mo or W, the gap in r²SCAN is typically 0 to 15% below the measured edge of absorption, by our tests."], "structure": {"cell": {"a": 11.104, "b": 6.1, "c": 5.836}, "sites": [["Ca", "8b", 0.148, 0.155, 0], ["Nb", "4a", 0, 0.3088, 0.4592], ["O", "4a", 0, 0.08, 0.7026], ["O", "8b", 0.1695, 0.2167, 0.398], ["N", "4a", 0, 0.4299, 0.1207]], "relaxed_in": "r²SCAN", "before_relaxation": {"source": "a guess, made by putting other elements into another crystal's structure, and relaxing or resizing it with learned potentials", "space_group": "Cmc2_1", "cell": {"a": 11.041, "b": 6.13, "c": 5.853}, "sites": [["Ca", "8b", 0.148, 0.1518, 0], ["Nb", "4a", 0, 0.3112, 0.4593], ["O", "4a", 0, 0.0838, 0.7004], ["O", "8b", 0.1696, 0.2161, 0.3949], ["N", "4a", 0, 0.426, 0.1162]]}}, "values": {"formation_energy_eV_per_atom": -2.737, "energy_above_hull_meV_per_atom": 2, "cohesive_energy_eV_per_atom": 6.15, "band_gap_eV": 3.54, "gap_is_direct": false, "least_direct_gap_eV": 3.61, "density_g_per_cm3": 3.95, "volume_Å3_per_atom": 14.12, "magnetic_order": "none", "dimensions_of_bonding": 3, "is_polar": true, "nearest_neighbours_Å": {"Nb–N": 1.85, "Nb–O": 1.99, "Ca–O": 2.25}, "neighbours": {"Ca": "5 O at 2.25 to 2.48 Å and 1 N at 2.45 Å", "Nb": "2 N at 1.85 and 2.11 Å and 4 O (1 at 1.99, 2 at 2.00 and 1 at 2.80 Å) [NbN₂O₃ square pyramid]", "O1": "2 Nb at 1.99 and 2.80 Å and 4 Ca (2 at 2.43 and 2 at 2.48 Å)", "O2": "1 Nb at 2.00 Å and 3 Ca (1 at 2.25, 1 at 2.36 and 1 at 2.37 Å)", "N": "2 Nb at 1.85 and 2.11 Å (141° apart) and 2 Ca at 2.45 Å"}, "shortest_distances_of_other_pairs_Å": {"Ca–Nb": 3.28, "Ca–Ca": 3.29, "Nb–Nb": 3.74}, "lowest_mixture_of_other_formulas": [{"formula": "Ca4Nb2O9", "space_group": "P2_1/c", "share_of_atoms": 0.536, "formation_energy_eV_per_atom": -3.243, "structure_is_from": "the Materials Project"}, {"formula": "CaNb2N4", "space_group": "Cmcm", "share_of_atoms": 0.25, "formation_energy_eV_per_atom": -1.25, "structure_is_by_analogy": true}, {"formula": "CaO", "space_group": "Fm-3m", "share_of_atoms": 0.214, "formation_energy_eV_per_atom": -3.219, "structure_is_from": "the Materials Project"}], "energy_above_that_mixture_meV_per_atom": 2}, "notes_on_the_results": {"notes": ["Through its 5 O and 1 N, Ca shares faces with 1 Ca and 2 Nb, edges with 2 Ca, and corners with 6 Ca (Ca–O–Ca 111 to 154°) and 3 Nb. Through its 4 O and 2 N, Nb shares faces with 4 Ca, and corners with 6 Ca and 4 Nb (Nb–N/O–Nb 141 to 167°).", "The relaxed crystal is itself among the listed phases, one built by analogy with a form of Sr₂NbO₃N.", "No moments survive from a start with parallel spins.", "The band gap is indirect, from the zone-boundary point k = (1, 0, 0) to a point near k = (0, 0.65, 0). The least direct gap lies at the zone-boundary point k = (1, 0, 0). Here k is in the reciprocal axes of the conventional cell."]}, "run_times": {"relaxation_and_ground_state": ["The learned potential PET-MAD, first guess at the structure, which DFT may not use (14 atoms): 12 s on 4 vCPUs (AMD EPYC).", "r²SCAN single point, 2 runs (14 atoms): 19 s (48 k-points, spin-polarised) and 20 s (200 k-points) on 4 vCPUs (AMD EPYC).", "r²SCAN relaxation (14 atoms, 48 k-points, 7 steps): 25 s on 4 vCPUs (AMD EPYC).", "r²SCAN single point with band energies, 4 runs (14 atoms, 48 k-points): from 16 s (bands at 11 k-points) to 27 s (bands at 59 k-points) on 4 vCPUs (AMD EPYC), summing to 79 s.", "Together these used 10 vCPU-minutes."]}}